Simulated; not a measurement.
{"formula": "Ca3IrO6", "space_group": "R-3", "property": "shifts of the vibrations at Γ with pressure", "method": {"name": "harmonic modes at Γ, from force constants by displacements in r²SCAN, in cells with 2% less and more volume, with the shape and atoms relaxed, in the same magnetic order", "program": "The DFT code, with our own scripts for the modes and their slopes", "known_error": "We haven't tested a magnet's slopes against measurement, but in 14 insulators without moments, half of 62 measured slopes, all under 10 cm⁻¹ per GPa, were met within 0.4."}, "notes": ["A Grüneisen parameter is −d ln ν/d ln V, and a slope is that times the frequency over the bulk modulus, both at zero pressure and 0 K.", "In our tests, two codes' Grüneisen parameters differed by up to 0.15 for lines above 170 cm⁻¹, and mostly by up to 0.4 for those from 90 to 150, and none under 90 was compared. For a line near 90 cm⁻¹ that pressure softens fast, they were −5.9 and −4.4.", "Polar modes are taken at their transverse frequencies.", "The values leave out spin–orbit coupling.", "The remaining notes are on the crystal's structure and ground state.", "With spin–orbit coupling a gap in r²SCAN is usually too narrow, so it needn't be nearer the real one than the gap without.", "The magnetic orders were compared without spin–orbit coupling, which is strong on Ir, and can change which is lowest.", "r²SCAN can choose the wrong magnetic order, or give one to a crystal that really has none."], "caution": "The crystal's structure or ground state is in some doubt; see the notes after the results.", "values": {"highest_mode_slope_cm-1_per_GPa": 5.7, "highest_mode_gruneisen_parameter": 0.89, "least_gruneisen_parameter_of_modes_from_50_cm-1": -0.7, "modes": [{"frequency_cm-1": 105, "symmetry": "Au", "allowed_in": "infrared", "gruneisen_parameter": -0.7, "slope_cm-1_per_GPa": -0.6, "kinetic_energy_and_motion": "Ir 66%, Ca 17%, O 17%; shifts IrO₆ groups"}, {"frequency_cm-1": 112, "symmetry": "Eu", "allowed_in": "infrared", "gruneisen_parameter": 0.0, "slope_cm-1_per_GPa": 0.0, "kinetic_energy_and_motion": "Ir 65%, Ca 20%, O 15%; shifts IrO₆ groups"}, {"frequency_cm-1": 159, "symmetry": "Eu", "allowed_in": "infrared", "gruneisen_parameter": 0.8, "slope_cm-1_per_GPa": 1.2, "kinetic_energy_and_motion": "Ca 70%, O 19%"}, {"frequency_cm-1": 185, "symmetry": "Ag", "allowed_in": "Raman", "gruneisen_parameter": 1.26, "slope_cm-1_per_GPa": 2.0, "kinetic_energy_and_motion": "Ca 91%"}, {"frequency_cm-1": 186, "symmetry": "Eg", "allowed_in": "Raman", "gruneisen_parameter": 2.51, "slope_cm-1_per_GPa": 4.1, "kinetic_energy_and_motion": "Ca 86%"}, {"frequency_cm-1": 191, "symmetry": "Au", "allowed_in": "infrared", "gruneisen_parameter": 1.18, "slope_cm-1_per_GPa": 2.0, "kinetic_energy_and_motion": "Ca 80%"}, {"frequency_cm-1": 198, "symmetry": "Ag", "allowed_in": "Raman", "gruneisen_parameter": 0.87, "slope_cm-1_per_GPa": 1.5, "kinetic_energy_and_motion": "Ca 74%, O 26%"}, {"frequency_cm-1": 216, "symmetry": "Au", "allowed_in": "infrared", "gruneisen_parameter": 1.65, "slope_cm-1_per_GPa": 3.1, "kinetic_energy_and_motion": "Ca 63%, Ir 35%"}, {"frequency_cm-1": 219, "symmetry": "Eg", "allowed_in": "Raman", "gruneisen_parameter": 1.26, "slope_cm-1_per_GPa": 2.4, "kinetic_energy_and_motion": "O 56%, Ca 44%"}, {"frequency_cm-1": 227, "symmetry": "Eg", "allowed_in": "Raman", "gruneisen_parameter": 1.22, "slope_cm-1_per_GPa": 2.4, "kinetic_energy_and_motion": "O 71%, Ca 29%; turns IrO₆ groups"}, {"frequency_cm-1": 234, "symmetry": "Eu", "allowed_in": "infrared", "gruneisen_parameter": 2.32, "slope_cm-1_per_GPa": 4.7, "kinetic_energy_and_motion": "Ca 74%, Ir 15%"}, {"frequency_cm-1": 236, "symmetry": "Ag", "allowed_in": "Raman", "gruneisen_parameter": 1.26, "slope_cm-1_per_GPa": 2.6, "kinetic_energy_and_motion": "O 66%, Ca 34%; turns IrO₆ groups"}, {"frequency_cm-1": 251, "symmetry": "Eu", "allowed_in": "infrared", "gruneisen_parameter": 1.93, "slope_cm-1_per_GPa": 4.2, "kinetic_energy_and_motion": "Ca 69%, Ir 20%"}, {"frequency_cm-1": 259, "symmetry": "Eg", "allowed_in": "Raman", "gruneisen_parameter": 1.93, "slope_cm-1_per_GPa": 4.4, "kinetic_energy_and_motion": "O 59%, Ca 41%; turns IrO₆ groups"}, {"frequency_cm-1": 269, "symmetry": "Au", "allowed_in": "infrared", "gruneisen_parameter": 1.94, "slope_cm-1_per_GPa": 4.5, "kinetic_energy_and_motion": "Ca 80%, O 19%"}, {"frequency_cm-1": 290, "symmetry": "Eg", "allowed_in": "Raman", "gruneisen_parameter": 1.57, "slope_cm-1_per_GPa": 4.0, "kinetic_energy_and_motion": "Ca 91%"}, {"frequency_cm-1": 292, "symmetry": "Ag", "allowed_in": "Raman", "gruneisen_parameter": 0.99, "slope_cm-1_per_GPa": 2.5, "kinetic_energy_and_motion": "O 50%, Ca 50%"}, {"frequency_cm-1": 320, "symmetry": "Ag", "allowed_in": "Raman", "gruneisen_parameter": 2.08, "slope_cm-1_per_GPa": 5.8, "kinetic_energy_and_motion": "O 61%, Ca 39%; turns IrO₆ groups"}, {"frequency_cm-1": 324, "symmetry": "Eu", "allowed_in": "infrared", "gruneisen_parameter": 1.23, "slope_cm-1_per_GPa": 3.5, "kinetic_energy_and_motion": "O 85%; bends IrO₆ groups"}, {"frequency_cm-1": 342, "symmetry": "Eu", "allowed_in": "infrared", "gruneisen_parameter": 0.95, "slope_cm-1_per_GPa": 2.8, "kinetic_energy_and_motion": "O 91%; bends IrO₆ groups"}, {"frequency_cm-1": 344, "symmetry": "Au", "allowed_in": "infrared", "gruneisen_parameter": 1.03, "slope_cm-1_per_GPa": 3.1, "kinetic_energy_and_motion": "O 94%; bends IrO₆ groups"}, {"frequency_cm-1": 362, "symmetry": "Au", "allowed_in": "infrared", "gruneisen_parameter": 1.2, "slope_cm-1_per_GPa": 3.8, "kinetic_energy_and_motion": "O 88%; bends IrO₆ groups"}, {"frequency_cm-1": 381, "symmetry": "Au", "allowed_in": "infrared", "gruneisen_parameter": 1.38, "slope_cm-1_per_GPa": 4.6, "kinetic_energy_and_motion": "O 80%; bends IrO₆ groups"}, {"frequency_cm-1": 390, "symmetry": "Eu", "allowed_in": "infrared", "gruneisen_parameter": 0.88, "slope_cm-1_per_GPa": 3.0, "kinetic_energy_and_motion": "O 75%, Ir 16%; bends IrO₆ groups"}, {"frequency_cm-1": 391, "symmetry": "Ag", "allowed_in": "Raman", "gruneisen_parameter": 0.87, "slope_cm-1_per_GPa": 3.0, "kinetic_energy_and_motion": "O 94%; bends IrO₆ groups"}, {"frequency_cm-1": 399, "symmetry": "Ag", "allowed_in": "Raman", "gruneisen_parameter": 0.93, "slope_cm-1_per_GPa": 3.2, "kinetic_energy_and_motion": "O 95%; bends IrO₆ groups"}, {"frequency_cm-1": 404, "symmetry": "Eg", "allowed_in": "Raman", "gruneisen_parameter": 0.81, "slope_cm-1_per_GPa": 2.8, "kinetic_energy_and_motion": "O 97%; bends IrO₆ groups"}, {"frequency_cm-1": 417, "symmetry": "Au", "allowed_in": "infrared", "gruneisen_parameter": 0.38, "slope_cm-1_per_GPa": 1.4, "kinetic_energy_and_motion": "O 83%; bends IrO₆ groups"}, {"frequency_cm-1": 436, "symmetry": "Eu", "allowed_in": "infrared", "gruneisen_parameter": 0.92, "slope_cm-1_per_GPa": 3.5, "kinetic_energy_and_motion": "O 87%; bends IrO₆ groups"}, {"frequency_cm-1": 440, "symmetry": "Eg", "allowed_in": "Raman", "gruneisen_parameter": 1.11, "slope_cm-1_per_GPa": 4.2, "kinetic_energy_and_motion": "O 96%; bends IrO₆ groups"}, {"frequency_cm-1": 547, "symmetry": "Au", "allowed_in": "infrared", "gruneisen_parameter": 1.43, "slope_cm-1_per_GPa": 6.8, "kinetic_energy_and_motion": "O 88%; stretches Ir–O antisymmetrically"}, {"frequency_cm-1": 563, "symmetry": "Eu", "allowed_in": "infrared", "gruneisen_parameter": 1.31, "slope_cm-1_per_GPa": 6.4, "kinetic_energy_and_motion": "O 93%; stretches Ir–O antisymmetrically"}, {"frequency_cm-1": 569, "symmetry": "Eg", "allowed_in": "Raman", "gruneisen_parameter": 1.31, "slope_cm-1_per_GPa": 6.5, "kinetic_energy_and_motion": "O 99%; stretches Ir–O antisymmetrically"}, {"frequency_cm-1": 586, "symmetry": "Au", "allowed_in": "infrared", "gruneisen_parameter": 1.15, "slope_cm-1_per_GPa": 5.9, "kinetic_energy_and_motion": "O 93%; stretches Ir–O antisymmetrically"}, {"frequency_cm-1": 596, "symmetry": "Eu", "allowed_in": "infrared", "gruneisen_parameter": 1.21, "slope_cm-1_per_GPa": 6.3, "kinetic_energy_and_motion": "O 90%; stretches Ir–O antisymmetrically"}, {"frequency_cm-1": 622, "symmetry": "Eg", "allowed_in": "Raman", "gruneisen_parameter": 1.15, "slope_cm-1_per_GPa": 6.2, "kinetic_energy_and_motion": "O 99%; stretches Ir–O antisymmetrically"}, {"frequency_cm-1": 706, "symmetry": "Ag", "allowed_in": "Raman", "gruneisen_parameter": 0.88, "slope_cm-1_per_GPa": 5.4, "kinetic_energy_and_motion": "O 99%; stretches Ir–O symmetrically"}, {"frequency_cm-1": 729, "symmetry": "Ag", "allowed_in": "Raman", "gruneisen_parameter": 0.89, "slope_cm-1_per_GPa": 5.7, "kinetic_energy_and_motion": "O 100%; stretches Ir–O symmetrically"}], "bulk_modulus_GPa": 115, "percent_change_of_axes_for_1_percent_of_volume": {"a": 0.28, "c": 0.43}}, "structure": {"cell": {"a": 9.363, "c": 10.912}, "sites": [["Ca", "18f", 0.042, 0.2697, 0.204], ["Ir", "3a", 0, 0, 0], ["Ir", "3b", 0, 0, 0.5], ["O", "18f", 0.027, 0.1786, 0.8956], ["O", "18f", 0.027, 0.1861, 0.4034]], "relaxed_in": "r²SCAN", "starting_structure": "a calculated one from the Open Quantum Materials Database"}, "ground_state": {"method": "r²SCAN", "program": "dft", "energy_above_hull_meV_per_atom": 0, "magnetic_order": "ferrimagnetic"}, "notes_on_the_results": {"notes": ["A separate calculation of its harmonic spectrum, by frozen waves, found no imaginary mode at its own wavevectors.", "The remaining notes are on the crystal's structure and ground state.", "Its opposed Ir moments are equal, as in an antiferromagnet, and it counts as ferrimagnetic only because no symmetry relates their sites.", "Without a U, the gap in r²SCAN of a compound with moments on an open d shell can be several times too narrow."]}, "run_times": {"this_property": ["r²SCAN relaxation in a fixed cell, 5 runs (20 atoms, 128 k-points, spin-polarised): from 13 s (1 step) to 26 s (4 steps) on 16 vCPUs (AMD EPYC), summing to 97 s.", "r²SCAN finite-difference Γ-point phonons with their ground state, 3 runs (20 atoms, 81 k-points, spin-polarised): 4.1 to 4.9 min each on 16 vCPUs (AMD EPYC), summing to 13 min.", "Together these used 4.0 vCPU-hours."]}}